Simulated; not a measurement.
{"formula": "BaSbO2Cl", "space_group": "Cmcm", "property": "point defect", "of": {"defect": "Fe on Sb's site"}, "method": {"name": "HSE06 supercell at one k-point, with the atoms held where r²SCAN left them after a search in PBEsol, and corrected for its size", "program": "VASP 6.6.1, with our DFT code for the band gap and the permittivities, and pydefect 0.10.1 for the correction", "known_error": "Twelve levels of V to Ni in five semiconductors, none an oxide or halide, lay 0.2 eV too near the valence band on average and up to 0.75."}, "notes": ["Charges from +1 to −3 were calculated, in a supercell of 60 atoms whose images lie 11.1 Å apart. There, at one mean-value k-point, away from Γ, VASP relaxed 24 defect structures with PBEsol, and then, with r²SCAN, the best at each charge that the defect held. A relaxation stops, often at its first step in the second functional, once it is predicted to gain under 4 meV more in the first or 8 meV in the second, and that gain is counted. One that runs out of steps may have up to 50 meV left. The size correction (after Kumagai and Oba) uses a static permittivity of 9.1 to 12.3 by axis.", "Where Fe has a partly filled d or f shell, its levels are less sure, since its structures and spins come from semilocal functionals, and a hybrid too can misplace such a shell.", "Only the nearest neighbours are listed, so longer bonds may be left out.", "The remaining notes are on the crystal's structure and ground state.", "The gap in r²SCAN is typically 20 to 30% too narrow, by our tests."], "caution": "Some of these results are doubtful; see the notes after them.", "values": {"host_band_gap_eV": 3.98, "stable_charges": [1, 0, -1], "transition_levels": [{"charges": "+1/0", "above_valence_band_eV": 0.0, "below_conduction_band_eV": 3.98}, {"charges": "0/-1", "above_valence_band_eV": 1.71, "below_conduction_band_eV": 2.27}]}, "structure": {"cell": {"a": 5.88, "b": 12.924, "c": 5.544}, "sites": [["Ba", "4c", 0, 0.1278, 0.25], ["Sb", "4c", 0, 0.4311, 0.25], ["O", "8e", 0.2837, 0, 0], ["Cl", "4c", 0, 0.7518, 0.25]], "relaxed_in": "r²SCAN", "starting_structure": "a measured one from the Crystallography Open Database"}, "ground_state": {"method": "r²SCAN", "program": "our DFT code", "energy_above_hull_meV_per_atom": 0, "magnetic_order": "none"}, "notes_on_the_results": {"notes": ["VASP then ran HSE06 on four of the defect's structures and on the perfect cell, with the atoms held. Those are the states that were stable in r²SCAN or might become so, with any other spin that lay lowest in PBEsol but that neither of the two could hold, and the hybrid hasn't tested any other charge. The valence-band top is the perfect cell's highest level, moved by r²SCAN's step from its k-point to the true top, and the gap of 4.0 eV is HSE06's by our DFT code. These values leave out spin–orbit coupling, which narrows the ground state's gap by 0.02 eV.", "As the Fermi level rises through the gap, the defect's charge goes from +1 to 0, then −1. (+1/0) lies 0.00 eV above the valence-band top and 3.98 eV below the conduction-band bottom. (0/−1) lies 1.71 eV above the valence-band top and 2.27 eV below the conduction-band bottom.", "Counting from the valence-band top, the study from r²SCAN's energies, in the same gap, has (+1/0) at 0.37 eV; (0/−1) at 2.20 eV.", "At a charge of −1, with four unpaired electrons and 93% of the atoms' spin on one Fe, it has 4 O at 1.98 Å, where Sb had 4 O at 2.08 Å, and lies 0.6 Å off the site. At a charge of 0, with three unpaired electrons and 97% of the atoms' spin on one Fe, it has 4 O at 1.84 Å, where Sb had 4 O at 2.08 Å, and lies 0.8 Å off the site. At a charge of +1, with four unpaired electrons and 89% of the atoms' spin on one Fe, it has 4 O at 1.82 Å, where Sb had 4 O at 2.08 Å, and lies 1.1 Å off the site.", "In HSE06 some of the charge is in a band at a charge of −3, so that state is left out.", "The level (+1/0) lies so near the valence-band top that the charge +1 may not be stable. In the study in r²SCAN, the last hole at a charge of +1 is bound hardly more deeply, if at all, than one that traps itself in the perfect crystal, which gains 0.46 eV with its self-interaction avoided. So it may belong or pass to the host, and that charge may not be stable. HSE06 often makes so wide a gap too narrow, by a few tenths of an eV or, in the widest, by over 2 eV, so levels may lie further from one edge or both than is given, and one just inside the true gap may be missed."]}, "run_times": {"this_property": ["Our DFT code, r²SCAN single point (10 atoms, 48 k-points): 7 s on 4 vCPUs (AMD EPYC).", "Our DFT code, HSE06 single point with band energies (10 atoms, 36 k-points, bands at 3 k-points): 43 s on 16 vCPUs (AMD EPYC).", "Our DFT code, r²SCAN single point with band energies (10 atoms, 90 k-points, bands at 4 k-points): 10 s on 4 vCPUs (AMD EPYC).", "Our DFT code, r²SCAN DFPT Γ-point phonons, permittivity and Born charges with their ground state (10 atoms, 48 k-points, further k-points of its own for the field's response): 26 s on 16 vCPUs (AMD EPYC).", "pydefect, finite-size charge corrections, 28 runs: 2 to 4 s each on 4 vCPUs, summing to 74 s.", "Its runs, timed or not, include those on the perfect crystal, and the semilocal search for the defect's structures."]}}